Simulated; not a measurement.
{"formula": "Sn2GeSe3", "space_group": "P3m1", "property": "relaxed structure and formation energy", "method": {"name": "r²SCAN+rVV10", "program": "dft"}, "notes": ["A learned potential took the relaxation's first steps, and DFT finished it. No distortion of lower symmetry was looked for, except any that an order of spins or orbitals brings, so the crystal may be unstable against one.", "The values with spin–orbit coupling rest on a further run, with no atom moved. All the others leave it out.", "The hull is built from a list of measured and predicted phases of these elements, in the same method. Most of those were relaxed by a learned potential and then loosely by DFT, which in a few left the potential's cell as it was.", "A label such as Sn1 counts that element's sites, in the structure's order.", "The formation energy is relative to grey Sn, diamond Ge and trigonal Se.", "Our list of phases has no other structure of this formula, so none was compared.", "Its two gaps alone don't show whether spin–orbit coupling has inverted the bands.", "With spin–orbit coupling a gap in r²SCAN+rVV10 is usually too narrow, unless the bands are inverted, so it needn't be nearer the real one than the gap without."], "caution": "Some of these results are doubtful; see the notes after them.", "values": {"formation_energy_eV_per_atom": -0.341, "energy_above_hull_meV_per_atom": 58, "cohesive_energy_eV_per_atom": 3.52, "band_gap_eV": 0.27, "gap_is_direct": false, "least_direct_gap_eV": 0.29, "density_g_per_cm3": 5.91, "volume_Å3_per_atom": 25.62, "magnetic_order": "none", "formation_energy_with_spin_orbit_eV_per_atom": -0.334, "band_gap_with_spin_orbit_eV": 0.17, "least_direct_gap_with_spin_orbit_eV": 0.17, "dimensions_of_bonding": 3, "is_polar": true, "nearest_neighbours_Å": {"Ge–Se": 2.72, "Sn–Se": 2.84}, "neighbours": {"Sn1": "6 Se (3 at 2.84 and 3 at 3.17 Å)", "Sn2": "6 Se (3 at 2.85 and 3 at 3.16 Å)", "Ge": "6 Se (3 at 2.72 and 3 at 3.02 Å)", "Se1": "3 Ge at 2.72 Å and 3 Sn at 3.16 Å", "Se2": "3 Sn at 2.84 Å and 3 Ge at 3.02 Å", "Se3": "6 Sn (3 at 2.85 and 3 at 3.17 Å)"}, "lowest_mixture_of_other_formulas": [{"formula": "SnSe", "space_group": "Pnma", "share_of_atoms": 0.667, "formation_energy_eV_per_atom": -0.478, "structure_is_from": "the Materials Project"}, {"formula": "GeSe", "space_group": "R-3m", "share_of_atoms": 0.333, "formation_energy_eV_per_atom": -0.242, "structure_is_from": "Alexandria"}], "energy_above_that_mixture_meV_per_atom": 58}, "structure": {"cell": {"a": 4.112, "c": 10.496}, "sites": [["Sn", "1a", 0, 0, 0], ["Sn", "1b", "1/3", "2/3", 0.3492], ["Ge", "1c", "2/3", "1/3", 0.674], ["Se", "1a", 0, 0, 0.5475], ["Se", "1b", "1/3", "2/3", 0.8512], ["Se", "1c", "2/3", "1/3", 0.1997]], "relaxed_in": "r²SCAN+rVV10", "before_relaxation": {"source": "a calculated one from the Open Quantum Materials Database", "space_group": "P3m1", "cell": {"a": 4.167, "c": 10.585}, "sites": [["Sn", "1a", 0, 0, 0], ["Sn", "1b", "1/3", "2/3", 0.3487], ["Ge", "1c", "2/3", "1/3", 0.6738], ["Se", "1a", 0, 0, 0.5467], ["Se", "1b", "1/3", "2/3", 0.8508], ["Se", "1c", "2/3", "1/3", 0.1992]]}}, "notes_on_the_results": {"notes": ["With a gap as narrow as this crystal's, r²SCAN+rVV10 can put the wrong valley lowest, as it does in Ge.", "Through its 6 Se, each Sn shares edges with 9 Sn and 3 Ge, and corners with 3 Sn (Sn–Se–Sn 172°) and 3 Ge. Through its 6 Se, Ge shares edges with 6 Sn and 6 Ge, and corners with 6 Sn.", "The GeSe in the mixture lies 29 meV per atom below a measured form, which is in space group Pnma (COD 1528768).", "No moments survive from a start with parallel spins.", "The band gap is indirect, from a point near k = (0.03, 0.49, 0.5) to a point near k = (0.48, 0.04, 0.49). At their nearest, the two edges' k-points lie 0.02 Å⁻¹ apart. The least direct gap lies at a point near k = (0.48, 0.04, 0.5). Here k is in the reciprocal axes of the conventional cell.", "In r²SCAN+rVV10, a gap as narrow as this crystal's is often half the real one, or less."], "on_the_method": {"known_error": "On compounds with a large volume per atom in our tests, it missed measured formation enthalpies by 0.06 eV per atom and volumes by 1.7% on average. Its competing phases and elements may have used any of our builds. Put on one zero, their energies agreed within 0.13 meV per atom in nine of ten, but about one magnetic run in fifty ended in another state."}}, "run_times": {"relaxation_and_ground_state": ["The learned potential PET-MAD, first guess at the structure, which DFT may not use (6 atoms): 15 s on 4 vCPUs (AMD EPYC).", "r²SCAN+rVV10 single point, 2 runs (6 atoms, 72 k-points): 7 s and 11 s (spin-polarised) on 4 vCPUs (AMD EPYC).", "r²SCAN+rVV10 relaxation, 2 runs (6 atoms): 25 s (243 k-points, 7 steps) and 29 s (144 k-points, 9 steps) on 4 vCPUs (AMD EPYC).", "r²SCAN+rVV10 single point with band energies, 6 runs (6 atoms, 144 k-points): from 8 s (bands at 1 k-point) to 23 s (bands at 123 k-points) on 4 vCPUs (AMD EPYC), summing to 96 s.", "r²SCAN+rVV10+SOC single point with band energies (6 atoms, 72 k-points, bands at 10 k-points): 17 s on 4 vCPUs (AMD EPYC).", "r²SCAN+rVV10+SOC single point with band energies (6 atoms, 72 k-points, with a search for the band edges over many further k-points): 11 s on 16 vCPUs (AMD EPYC).", "Together these used 16 vCPU-minutes."]}}